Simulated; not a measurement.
{"formula": "C24H36N2O6S2", "space_group": "P-1", "property": "electric field gradients and quadrupole couplings", "method": {"name": "r²SCAN+rVV10", "program": "dft", "known_error": "In our tests on 74 crystals, 83 quadrupole couplings of various elements lay typically 10% from the measured ones, and within 25% four times in five, though small ones can be far off."}, "notes": ["The gradients are for atoms at rest. Vzz is the tensor's principal value of largest size. A coupling is the size of eQVzz/h, for the isotope's tabulated quadrupole moment Q (Stone, IAEA, INDC(NDS)-0833, 2021). A site's number counts its element's sites in the structure's order.", "Our tests had no ²H, and no ¹⁴N in a molecule. Where water or a CH₃, NH₃ or NH₄ group turns, a measured coupling is an average, and can be far smaller.", "The remaining notes are on the crystal's structure and ground state.", "In a crystal of molecules, the gap in r²SCAN+rVV10 was typically 35 to 45% narrower than by G₀W₀ in our tests."], "structure": {"cell": {"a": 5.613, "b": 7.469, "c": 15.014, "alpha": 77.89, "beta": 81.48, "gamma": 86.08}, "sites": [["C", "2i", 0.0119, 0.0459, 0.3512], ["C", "2i", 0.0473, 0.8087, 0.9074], ["C", "2i", 0.08, 0.0868, 0.2473], ["C", "2i", 0.1326, 0.8486, 0.805], ["C", "2i", 0.2322, 0.985, 0.3997], ["C", "2i", 0.2426, 0.4686, 0.3559], ["C", "2i", 0.2806, 0.4111, 0.5207], ["C", "2i", 0.3136, 0.3611, 0.6866], ["C", "2i", 0.329, 0.54, 0.2666], ["C", "2i", 0.3713, 0.4802, 0.4291], ["C", "2i", 0.403, 0.4296, 0.5926], ["C", "2i", 0.4444, 0.3765, 0.7544], ["H", "2i", 0.0611, 0.3128, 0.0717], ["H", "2i", 0.0613, 0.0752, 0.073], ["H", "2i", 0.0791, 0.8329, 0.6268], ["H", "2i", 0.1228, 0.0598, 0.6294], ["H", "2i", 0.071, 0.4032, 0.3727], ["H", "2i", 0.1104, 0.3429, 0.5361], ["H", "2i", 0.1652, 0.9639, 0.2252], ["H", "2i", 0.1411, 0.2967, 0.7044], ["H", "2i", 0.1859, 0.7564, 0.0307], ["H", "2i", 0.2183, 0.1905, 0.2284], ["H", "2i", 0.2221, 0.7258, 0.7842], ["H", "2i", 0.1878, 0.9478, 0.4743], ["H", "2i", 0.2664, 0.955, 0.7888], ["H", "2i", 0.2267, 0.5345, 0.2115], ["H", "2i", 0.3225, 0.8661, 0.3758], ["H", "2i", 0.3514, 0.661, 0.9504], ["H", "2i", 0.3628, 0.0933, 0.384], ["H", "2i", 0.3588, 0.8898, 0.9456], ["O", "2i", 0.08, 0.2622, 0.8753], ["O", "2i", 0.3877, 0.4292, 0.9212], ["O", "2i", 0.4772, 0.1192, 0.8986], ["N", "2i", 0.2524, 0.7768, 0.962], ["S", "2i", 0.3367, 0.2899, 0.8718]], "relaxed_in": "r²SCAN+rVV10", "starting_structure": "a measured one from the Crystallography Open Database"}, "values": {"sites": {"C1": {"Vzz_1e21_V_per_m2": -0.32, "asymmetry": 0.26}, "C2": {"Vzz_1e21_V_per_m2": 3.72, "asymmetry": 0.14}, "C3": {"Vzz_1e21_V_per_m2": -0.58, "asymmetry": 0.59}, "C4": {"Vzz_1e21_V_per_m2": 0.66, "asymmetry": 0.77}, "C5": {"Vzz_1e21_V_per_m2": 0.52, "asymmetry": 0.19}, "C6": {"Vzz_1e21_V_per_m2": 2.89, "asymmetry": 0.28}, "C7": {"Vzz_1e21_V_per_m2": 2.68, "asymmetry": 0.16}, "C8": {"Vzz_1e21_V_per_m2": 2.87, "asymmetry": 0.2}, "C9": {"Vzz_1e21_V_per_m2": 2.96, "asymmetry": 0.34}, "C10": {"Vzz_1e21_V_per_m2": 2.87, "asymmetry": 0.16}, "C11": {"Vzz_1e21_V_per_m2": 2.76, "asymmetry": 0.17}, "C12": {"Vzz_1e21_V_per_m2": -2.13, "asymmetry": 0.77}, "H1": {"Vzz_1e21_V_per_m2": 2.68, "asymmetry": 0.08, "isotope": "2H", "quadrupole_coupling_size_MHz": 0.185, "highest_NQR_line_MHz": 0.143}, "H2": {"Vzz_1e21_V_per_m2": 2.69, "asymmetry": 0.08, "isotope": "2H", "quadrupole_coupling_size_MHz": 0.186, "highest_NQR_line_MHz": 0.144}, "H3": {"Vzz_1e21_V_per_m2": 2.75, "asymmetry": 0.01, "isotope": "2H", "quadrupole_coupling_size_MHz": 0.19, "highest_NQR_line_MHz": 0.143}, "H4": {"Vzz_1e21_V_per_m2": 2.74, "asymmetry": 0.02, "isotope": "2H", "quadrupole_coupling_size_MHz": 0.189, "highest_NQR_line_MHz": 0.143}, "H5": {"Vzz_1e21_V_per_m2": 2.89, "asymmetry": 0.06, "isotope": "2H", "quadrupole_coupling_size_MHz": 0.2, "highest_NQR_line_MHz": 0.153}, "H6": {"Vzz_1e21_V_per_m2": 2.84, "asymmetry": 0.07, "isotope": "2H", "quadrupole_coupling_size_MHz": 0.196, "highest_NQR_line_MHz": 0.151}, "H7": {"Vzz_1e21_V_per_m2": 2.66, "asymmetry": 0.04, "isotope": "2H", "quadrupole_coupling_size_MHz": 0.184, "highest_NQR_line_MHz": 0.139}, "H8": {"Vzz_1e21_V_per_m2": 2.84, "asymmetry": 0.05, "isotope": "2H", "quadrupole_coupling_size_MHz": 0.196, "highest_NQR_line_MHz": 0.15}, "H9": {"Vzz_1e21_V_per_m2": 2.9, "asymmetry": 0.02, "isotope": "2H", "quadrupole_coupling_size_MHz": 0.2, "highest_NQR_line_MHz": 0.151}, "H10": {"Vzz_1e21_V_per_m2": 2.69, "asymmetry": 0.03, "isotope": "2H", "quadrupole_coupling_size_MHz": 0.186, "highest_NQR_line_MHz": 0.141}, "H11": {"Vzz_1e21_V_per_m2": 2.7, "asymmetry": 0.02, "isotope": "2H", "quadrupole_coupling_size_MHz": 0.186, "highest_NQR_line_MHz": 0.141}, "H12": {"Vzz_1e21_V_per_m2": 2.84, "asymmetry": 0.02, "isotope": "2H", "quadrupole_coupling_size_MHz": 0.196, "highest_NQR_line_MHz": 0.148}, "H13": {"Vzz_1e21_V_per_m2": 2.69, "asymmetry": 0.03, "isotope": "2H", "quadrupole_coupling_size_MHz": 0.186, "highest_NQR_line_MHz": 0.141}, "H14": {"Vzz_1e21_V_per_m2": 2.82, "asymmetry": 0.07, "isotope": "2H", "quadrupole_coupling_size_MHz": 0.195, "highest_NQR_line_MHz": 0.149}, "H15": {"Vzz_1e21_V_per_m2": 2.82, "asymmetry": 0.03, "isotope": "2H", "quadrupole_coupling_size_MHz": 0.195, "highest_NQR_line_MHz": 0.147}, "H16": {"Vzz_1e21_V_per_m2": 2.91, "asymmetry": 0.0, "isotope": "2H", "quadrupole_coupling_size_MHz": 0.201, "highest_NQR_line_MHz": 0.151}, "H17": {"Vzz_1e21_V_per_m2": 2.78, "asymmetry": 0.03, "isotope": "2H", "quadrupole_coupling_size_MHz": 0.192, "highest_NQR_line_MHz": 0.146}, "H18": {"Vzz_1e21_V_per_m2": 2.69, "asymmetry": 0.02, "isotope": "2H", "quadrupole_coupling_size_MHz": 0.186, "highest_NQR_line_MHz": 0.14}, "O1": {"Vzz_1e21_V_per_m2": 12.3, "asymmetry": 0.14, "isotope": "17O", "quadrupole_coupling_size_MHz": 7.63, "highest_NQR_line_MHz": 2.28}, "O2": {"Vzz_1e21_V_per_m2": 12.4, "asymmetry": 0.16, "isotope": "17O", "quadrupole_coupling_size_MHz": 7.7, "highest_NQR_line_MHz": 2.3}, "O3": {"Vzz_1e21_V_per_m2": 12.3, "asymmetry": 0.18, "isotope": "17O", "quadrupole_coupling_size_MHz": 7.62, "highest_NQR_line_MHz": 2.27}, "N": {"Vzz_1e21_V_per_m2": 1.9, "asymmetry": 0.08, "Vzz_axis": "towards a neighbouring C", "isotope": "14N", "quadrupole_coupling_size_MHz": 0.941, "highest_NQR_line_MHz": 0.725}, "S": {"Vzz_1e21_V_per_m2": -0.56, "asymmetry": 0.23, "isotope": "33S", "quadrupole_coupling_size_MHz": 0.94, "highest_NQR_line_MHz": 0.475}}}, "ground_state": {"method": "r²SCAN+rVV10", "program": "dft", "energy_above_hull_meV_per_atom": 113, "magnetic_order": "none"}, "notes_on_the_results": {"notes": ["By Löwdin's projections, N's p orbital along the axis of Vzz holds 1.27 electrons, and the two across it 1.41 each on average. These counts move charge from anions to cations, so they compare only between sites with like neighbours, and to about 0.03 electron. In our tests an imbalance of under 0.2 electron followed the gradient poorly.", "The remaining notes are on the crystal's structure and ground state.", "Its volume ends 5% smaller than in the measured structure from which it began. The calculation leaves out thermal and zero-point expansion."]}, "run_times": {"this_property": ["r²SCAN+rVV10 single point with electric field gradients (70 atoms, 72 k-points): 30 s on 16 vCPUs (AMD EPYC).", "r²SCAN+rVV10 single point (70 atoms, 72 k-points): 36 s on 16 vCPUs (AMD EPYC).", "Together these used 18 vCPU-minutes."]}}